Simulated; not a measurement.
{"material": "amorphous SiO₂/largely crystalline HfO₂ with an oxide layer of 50% Ce and 50% W", "family": "dipole layers between amorphous silica and largely crystalline hafnia", "design": {"dopant": "Ce", "codopant": "W", "share": 50}, "added_cations_1e14_per_cm2": {"Ce": 3.63, "W": 3.63}, "method": "Learned potentials made this structure. NEP89 quenched the two films, and PET-MAD relaxed them, and then, with every mass set to 25 u, melted the middle of the stack at 5000 K, held it at 3200 K for 4.5 ps, cooled it to 1400 K in 9 ps and then to 100 K, and relaxed it. r²SCAN at 500 eV (PAW, Γ point, dipole correction) then relaxed it for up to 12 steps, towards 0.12 eV/Å. Atoms tagged 0 stayed where the potentials put them, and those tagged 2 moved as one body. The undoped stacks' and crystalline oxides' values were calculated beforehand in the DFT code, with the same PAW files. A threshold shift is the vacuum step of a blank, which is the same stack with a layer of HfO₂, less this stack's.", "check_against_measurements": "This method missed its check: for six elements, differences between mean shifts were 0.32 V off, where 0.25 was allowed and predicting no change gives 0.44. That supports a large change's direction, and not its size. The other quantities are unchecked. No measured shift was compared for Ce. No measured shift was compared for W.", "limits": "There is no silicon channel, gate metal or fixed charge, and the layer was put at the interface by hand. The potentials have no explicit long-range electrostatics. PET-MAD's energies favour large dipoles more than r²SCAN's do, so it probably exaggerates differences between layers. The slab's free faces can set its gap. The melt's height is fixed by an assumed volume for each oxide, which the added thickness mostly repeats.", "note": "This is one small glass. Its step scatters from glass to glass by 0.6 to 1.2 V, depending on the layer, so only the mean of many is a prediction. A state's shares are as the DFT code divides it among the atoms, and another division would give other shares.", "zero_of_the_shifts": "The blank only adds HfO₂ to HfO₂, which should shift nothing, yet its vacuum step lies 0.26 ± 0.05 V from that of the stack with no layer, for an unknown cause. So the zero of these shifts is unsure by about that much, and those from the blank were mostly more negative than the measured ones.", "threshold_shift_of_all_cells_V": {"mean": -0.465, "standard_error": 0.059, "cells": 124, "mean_from_the_stack_with_no_layer": -0.196}, "r2SCAN": {"vacuum_step_hafnia_less_silica_eV": -1.255, "slab_gap_eV": 1.422, "highest_filled_state_shares": {"O": 0.94, "Si": 0.0, "Hf": 0.04, "Ce": 0.01, "W": 0.0}, "lowest_empty_state_shares": {"O": 0.04, "Si": 0.0, "Hf": 0.0, "Ce": 0.96, "W": 0.0}, "threshold_shift_V": -0.206, "largest_force_left_eV_per_angstrom": 0.159, "dopants": {"Ce": {"effective_coordination_number": 4.32, "oxygen_bond_angstrom": 2.175, "share_of_its_oxygens_on_Si": 0.29, "share_of_its_oxygens_on_Hf": 0.41}, "W": {"effective_coordination_number": 4.35, "oxygen_bond_angstrom": 1.814, "share_of_its_oxygens_on_Si": 0.06, "share_of_its_oxygens_on_Hf": 0.61}}, "Si_O_Si_bridges": 42, "oxygens_on_one_Si": 12, "O_O_bonds": 0}, "structure_from_the_learned_potentials": {"cell_angstrom": [10.5, 10.5, 30.0], "elements": "O Si O O O O O O O O O O O Si Si Si O O Si Si O O O O Si Si O Si Si O Si O Si O O O O Si O Si Si O O O Si O O O O O Si O O O O O O O Si O Si O Si O O Si Si Si Si O O O Hf O O Hf Hf O O O O O O O O O O O O Hf O O O Hf O Hf O O O O O O Hf O Hf O O Hf Hf Hf O O Hf O O O Hf Hf O O O O Hf O Hf Hf O Hf O Hf O Hf O O Hf Hf O O O Hf O O O Hf Ce O O W O W O O W O O O Ce O O O O O Ce O O Ce O O O O W O", "tags": "0110011100010000110011011111000110010011100000101001011000011110001100111112112222211121222111121121222111221121222211221121212211222112221112121111111111111111111111111111", "positions_angstrom": [[9.02, 7.674, 6.0], [1.945, 3.636, 13.411], [3.57, 8.074, 10.713], [6.569, 7.898, 8.61], [5.704, 0.952, 7.651], [2.744, 10.347, 11.934], [4.041, 6.324, 15.456], [2.456, 1.52, 9.956], [7.184, 9.766, 6.062], [5.627, 4.313, 5.434], [6.888, 3.154, 7.318], [7.871, 2.967, 14.573], [9.786, 10.264, 5.959], [10.114, 6.482, 6.338], [3.222, 9.884, 6.28], [6.782, 3.162, 5.69], [3.409, 4.278, 13.754], [1.874, 8.416, 16.673], [4.653, 4.762, 6.699], [9.652, 3.538, 5.974], [5.746, 6.047, 10.377], [4.3, 8.942, 13.364], [3.261, 10.345, 7.832], [5.742, 2.721, 9.68], [6.122, 5.502, 11.877], [2.258, 7.863, 9.723], [1.732, 9.392, 9.564], [3.934, 5.836, 13.95], [9.175, 4.836, 8.596], [6.327, 1.685, 5.2], [5.993, 0.391, 6.127], [7.55, 9.957, 10.256], [3.936, 9.23, 11.814], [0.166, 2.249, 5.833], [3.303, 5.57, 6.275], [1.451, 6.784, 10.69], [5.41, 5.811, 7.665], [2.508, 6.942, 6.692], [5.207, 9.968, 11.154], [5.706, 2.526, 11.271], [7.855, 8.698, 9.306], [2.224, 7.022, 8.284], [3.272, 8.268, 6.199], [9.987, 6.098, 7.93], [8.67, 9.215, 6.49], [1.891, 0.118, 5.658], [7.631, 5.789, 12.305], [4.352, 3.371, 7.536], [6.84, 1.481, 11.697], [10.084, 5.055, 5.527], [0.534, 0.724, 6.362], [9.756, 4.539, 10.056], [1.067, 7.062, 5.98], [8.831, 8.002, 13.768], [5.958, 3.909, 11.988], [8.748, 9.251, 8.112], [8.274, 3.358, 5.118], [9.363, 3.619, 7.557], [5.638, 2.512, 8.124], [4.255, 2.047, 11.725], [6.712, 10.38, 11.552], [2.858, 6.765, 13.14], [1.623, 6.322, 12.265], [4.597, 10.316, 5.56], [0.81, 0.624, 7.991], [6.348, 6.304, 8.865], [2.813, 1.406, 11.552], [8.003, 4.392, 20.029], [2.168, 0.381, 8.881], [7.698, 5.417, 8.86], [8.719, 7.708, 10.222], [1.323, 4.709, 12.318], [6.826, 8.604, 17.556], [4.799, 4.352, 18.96], [7.679, 3.656, 18.633], [1.917, 0.777, 24.449], [2.15, 10.24, 20.536], [2.931, 4.281, 16.934], [3.666, 7.176, 24.881], [3.666, 9.983, 24.822], [7.165, 9.985, 24.829], [7.168, 1.926, 24.88], [3.667, 4.733, 24.827], [6.548, 9.483, 15.573], [6.33, 6.7, 17.396], [3.647, 1.034, 21.034], [8.907, 4.78, 22.873], [3.738, 6.38, 21.014], [8.915, 7.501, 23.065], [8.916, 0.779, 24.452], [5.415, 10.028, 22.868], [7.264, 0.696, 20.677], [0.97, 5.548, 14.968], [5.302, 10.266, 20.654], [0.688, 5.929, 17.48], [1.917, 6.028, 24.454], [5.249, 6.112, 13.066], [7.161, 5.812, 20.303], [8.906, 10.028, 22.867], [7.851, 10.462, 17.921], [7.164, 4.736, 24.835], [5.416, 4.78, 22.872], [5.418, 0.778, 24.453], [3.684, 9.03, 21.244], [5.164, 5.137, 20.796], [5.268, 1.53, 19.258], [3.666, 1.924, 24.879], [0.167, 3.364, 23.353], [9.678, 10.01, 18.528], [0.318, 3.149, 19.389], [1.914, 4.775, 22.871], [0.032, 7.476, 21.236], [3.668, 8.613, 23.35], [1.917, 2.249, 23.062], [5.417, 7.501, 23.068], [1.914, 10.024, 22.866], [4.806, 5.496, 17.156], [7.184, 1.713, 18.762], [0.164, 9.983, 24.819], [0.167, 7.176, 24.879], [7.268, 8.52, 21.316], [0.843, 9.339, 14.414], [0.167, 8.613, 23.349], [9.299, 1.534, 19.241], [7.167, 3.369, 23.356], [9.145, 1.046, 21.265], [7.168, 7.177, 24.882], [3.667, 3.364, 23.353], [1.93, 4.272, 19.629], [4.596, 10.043, 14.954], [0.168, 1.924, 24.878], [8.915, 6.03, 24.456], [5.419, 2.251, 23.067], [5.768, 9.097, 19.116], [8.601, 7.3, 20.64], [5.418, 6.029, 24.457], [8.917, 2.252, 23.065], [0.165, 4.734, 24.824], [5.58, 4.177, 15.753], [3.555, 2.591, 19.66], [3.962, 3.587, 21.286], [1.916, 7.498, 23.064], [6.557, 1.815, 16.805], [7.166, 8.618, 23.353], [0.916, 0.808, 15.245], [5.42, 1.332, 14.333], [1.871, 2.21, 12.583], [6.343, 2.627, 15.254], [2.966, 0.516, 15.402], [8.151, 9.425, 14.566], [3.301, 10.171, 18.783], [8.702, 8.178, 18.874], [1.236, 4.562, 16.504], [8.827, 8.648, 16.202], [10.443, 2.626, 21.307], [10.461, 10.183, 20.526], [0.228, 7.607, 15.209], [7.114, 9.756, 12.977], [1.718, 8.43, 19.374], [0.262, 3.213, 17.278], [4.52, 8.972, 16.747], [1.738, 1.657, 19.449], [1.745, 6.377, 20.458], [1.238, 3.149, 14.796], [9.121, 0.393, 14.538], [9.404, 6.174, 11.399], [0.321, 7.009, 12.895], [3.61, 6.858, 18.311], [7.32, 3.43, 21.162], [9.558, 4.875, 19.986], [3.101, 8.554, 17.907], [0.342, 0.107, 17.129]]}, "structure_after_r2SCAN": {"cell_angstrom": [10.5, 10.5, 30.0], "elements": "O Si O O O O O O O O O O O Si Si Si O O Si Si O O O O Si Si O Si Si O Si O Si O O O O Si O Si Si O O O Si O O O O O Si O O O O O O O Si O Si O Si O O Si Si Si Si O O O Hf O O Hf Hf O O O O O O O O O O O O Hf O O O Hf O Hf O O O O O O Hf O Hf O O Hf Hf Hf O O Hf O O O Hf Hf O O O O Hf O Hf Hf O Hf O Hf O Hf O O Hf Hf O O O Hf O O O Hf Ce O O W O W O O W O O O Ce O O O O O Ce O O Ce O O O O W O", "tags": "0110011100010000110011011111000110010011100000101001011000011110001100111112112222211121222111121121222111221121222211221121212211222112221112121111111111111111111111111111", "positions_angstrom": [[9.02, 7.674, 6.0], [1.746, 3.641, 13.359], [3.531, 8.096, 10.761], [6.569, 7.898, 8.61], [5.704, 0.952, 7.651], [2.758, 10.426, 11.925], [4.027, 6.185, 15.439], [2.518, 1.542, 9.915], [7.184, 9.766, 6.062], [5.627, 4.313, 5.434], [6.888, 3.154, 7.318], [7.664, 3.146, 14.234], [9.786, 10.264, 5.959], [10.114, 6.482, 6.338], [3.222, 9.884, 6.28], [6.782, 3.162, 5.69], [3.2, 4.268, 13.72], [1.838, 8.194, 16.682], [4.653, 4.762, 6.699], [9.652, 3.538, 5.974], [5.636, 6.036, 10.303], [4.17, 8.933, 13.406], [3.261, 10.345, 7.832], [5.718, 2.702, 9.68], [5.95, 5.569, 11.827], [2.244, 7.865, 9.732], [1.727, 9.399, 9.57], [3.72, 5.807, 13.942], [9.175, 4.836, 8.596], [6.327, 1.685, 5.2], [5.993, 0.391, 6.127], [7.575, 9.888, 10.302], [3.905, 9.263, 11.846], [0.166, 2.249, 5.833], [3.303, 5.57, 6.275], [1.434, 6.794, 10.7], [5.41, 5.811, 7.665], [2.508, 6.942, 6.692], [5.22, 9.953, 11.224], [5.72, 2.557, 11.275], [7.886, 8.652, 9.318], [2.224, 7.022, 8.284], [3.272, 8.268, 6.199], [9.987, 6.098, 7.93], [8.67, 9.215, 6.49], [1.891, 0.118, 5.658], [7.35, 6.153, 12.342], [4.352, 3.371, 7.536], [6.833, 1.482, 11.686], [10.084, 5.055, 5.527], [0.534, 0.724, 6.362], [9.726, 4.517, 10.066], [1.067, 7.062, 5.98], [8.713, 7.98, 14.019], [6.064, 3.968, 11.914], [8.748, 9.251, 8.112], [8.274, 3.358, 5.118], [9.363, 3.619, 7.557], [5.638, 2.512, 8.124], [4.261, 2.127, 11.782], [6.733, 10.374, 11.573], [2.529, 6.791, 13.368], [1.429, 6.401, 12.282], [4.597, 10.316, 5.56], [0.81, 0.624, 7.991], [6.348, 6.304, 8.865], [2.824, 1.479, 11.522], [7.724, 4.226, 20.082], [2.168, 0.381, 8.881], [7.698, 5.417, 8.86], [8.736, 7.599, 10.185], [1.062, 4.799, 12.393], [6.328, 8.417, 17.592], [4.518, 4.082, 18.93], [7.433, 3.563, 18.646], [1.556, 0.521, 24.402], [1.779, 9.983, 20.498], [2.66, 4.228, 16.805], [3.305, 6.92, 24.834], [3.305, 9.727, 24.774], [6.804, 9.729, 24.782], [6.807, 1.67, 24.832], [3.306, 4.477, 24.779], [6.354, 9.278, 15.56], [6.142, 6.475, 17.388], [3.337, 0.786, 21.0], [8.546, 4.524, 22.826], [3.329, 6.091, 20.975], [8.554, 7.245, 23.018], [8.555, 0.523, 24.404], [5.054, 9.772, 22.82], [6.884, 0.515, 20.666], [0.487, 5.602, 15.216], [4.95, 10.008, 20.639], [0.547, 5.658, 17.89], [1.556, 5.772, 24.406], [4.87, 6.091, 12.868], [6.853, 5.619, 20.375], [8.545, 9.772, 22.82], [7.269, 10.223, 18.05], [6.804, 4.48, 24.788], [5.055, 4.524, 22.825], [5.057, 0.522, 24.406], [3.34, 8.805, 21.228], [4.811, 4.907, 20.758], [4.922, 1.263, 19.076], [3.305, 1.668, 24.832], [-0.194, 3.108, 23.306], [9.205, 9.788, 18.318], [-0.023, 2.857, 19.358], [1.553, 4.519, 22.824], [-0.309, 7.282, 21.184], [3.308, 8.357, 23.303], [1.556, 1.993, 23.014], [5.056, 7.245, 23.021], [1.553, 9.768, 22.819], [4.622, 5.27, 17.159], [6.844, 1.63, 18.791], [-0.197, 9.727, 24.772], [-0.194, 6.92, 24.832], [6.882, 8.352, 21.256], [0.785, 9.537, 14.385], [-0.194, 8.357, 23.302], [8.936, 1.287, 19.156], [6.806, 3.113, 23.309], [8.793, 0.738, 21.197], [6.807, 6.921, 24.834], [3.306, 3.108, 23.306], [1.623, 3.934, 19.633], [4.366, 10.005, 15.041], [-0.193, 1.668, 24.831], [8.554, 5.774, 24.409], [5.058, 1.995, 23.02], [5.118, 8.662, 19.126], [8.246, 7.143, 20.606], [5.057, 5.773, 24.41], [8.556, 1.996, 23.018], [-0.196, 4.478, 24.777], [5.41, 3.844, 15.882], [3.227, 2.319, 19.633], [3.656, 3.331, 21.243], [1.556, 7.242, 23.016], [7.17, 1.833, 16.719], [6.805, 8.362, 23.306], [0.733, 0.962, 15.457], [5.444, 1.166, 14.522], [1.784, 2.303, 12.431], [6.442, 2.52, 15.26], [2.822, 0.608, 15.484], [7.992, 9.449, 14.693], [2.922, 10.024, 18.762], [8.297, 7.976, 18.843], [0.932, 4.518, 16.616], [8.795, 8.809, 16.367], [10.074, 2.33, 21.254], [10.087, 9.896, 20.374], [0.226, 7.788, 15.093], [7.176, 9.775, 12.998], [1.574, 8.105, 19.403], [0.05, 3.0, 17.203], [4.338, 8.892, 16.76], [1.384, 1.399, 19.461], [1.324, 6.036, 20.447], [0.997, 3.179, 14.714], [8.919, 0.46, 14.758], [9.195, 6.029, 11.479], [0.105, 7.138, 12.798], [3.472, 6.596, 18.286], [6.97, 3.188, 21.102], [9.298, 4.666, 20.062], [2.96, 8.33, 18.036], [0.153, -0.001, 17.185]]}, "run_times": ["melt and quench of 2 cells with the learned potential PET-MAD, 64 runs (172 atoms): 3,196 to 5,453 s each on 4 vCPUs (AMD EPYC).", "r²SCAN relaxation, 128 runs (172 atoms): 432 to 8,788 s each on 16 vCPUs (AMD EPYC, Intel Xeon).", "HSE06 single point, 4 runs (172 atoms): 599 to 1,943 s each on 16 vCPUs (AMD EPYC, Intel Xeon)."]}